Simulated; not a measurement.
{"formula": "CsPtH2F8", "space_group": "P-1", "property": "magnetic ground state among collinear orders", "method": {"name": "r²SCAN", "program": "dft", "known_error": "On insulators without a U in our tests, it told rightly whether a magnet has a net moment or is an antiferromagnet in 124 of 135, missed measured ordered moments by 0.4 μB on average, and gave an order to 9 of 22 that really have none. Its competing phases and elements may have used any of our builds. Put on one zero, their energies agreed within 0.13 meV per atom in nine of ten, but about one magnetic run in fifty ended in another state."}, "notes": ["The moments are spins alone, and a site's is that within a sphere whose radius is about 0.4 of its atom's shortest bond.", "A label such as F2 counts that element's sites, in the structure's order.", "The values with spin–orbit coupling rest on a further run, with no atom moved and the spins started along c. All the others leave it out.", "The crystal's structure is within 0.1 Å of space group C2/m.", "The magnetic orders were compared without spin–orbit coupling, which is strong on Pt, and can change which is lowest."], "caution": "Some of these results are doubtful; see the notes after them.", "structure": {"cell": {"a": 5.282, "b": 5.295, "c": 8.287, "alpha": 77.08, "beta": 77.45, "gamma": 62.01}, "sites": [["Cs", "1a", 0, 0, 0], ["Pt", "1b", 0, 0, 0.5], ["H", "2i", 0.2876, 0.2871, 0.2481], ["F", "2i", 0.2206, 0.2211, 0.4363], ["F", "2i", 0.2357, 0.7551, 0.6651], ["F", "2i", 0.2457, 0.7644, 0.3371], ["F", "2i", 0.3165, 0.317, 0.1279]], "relaxed_in": "r²SCAN", "starting_structure": "a calculated one from the Alexandria database"}, "values": {"magnetic_order": "antiferromagnetic", "kind_of_order_is_decided_in_this_method": true, "net_moment_μB_per_formula_unit": 0.0, "site_moments_μB": {"Pt": [0.39, -0.39], "F2": [0.11, -0.11], "F3": [0.11, -0.11]}, "with_spin_orbit": {"sizes_of_spin_moments_μB": {"Pt": 0.3}}, "without_it_on_the_same_k_points": {"sizes_of_spin_moments_μB": {"Pt": 0.39}}, "list_of_orders": [{"order": "the ground state's order (spins opposed in half of the Pt–Pt pairs at 5.28 Å and all at 8.29 Å)", "energy_meV_per_magnetic_atom": -5.3}, {"order": "spins opposed in half of the Pt–Pt pairs at 5.28 Å and none at 8.29 Å", "energy_meV_per_magnetic_atom": -4.2}, {"order": "spins opposed in all of the Pt–Pt pairs at 5.28 Å and all at 8.29 Å", "energy_meV_per_magnetic_atom": -1.2}, {"order": "spins opposed in none of the Pt–Pt pairs at 5.28 Å and all at 8.29 Å", "energy_meV_per_magnetic_atom": -1.2}, {"order": "parallel spins", "energy_meV_per_magnetic_atom": 0}]}, "ground_state": {"method": "r²SCAN", "program": "dft", "energy_above_hull_meV_per_atom": 17}, "notes_on_the_results": {"notes": ["By their coarse meshes of k-points, the list's energies can be several meV off.", "Spins are opposed in half of the Pt–Pt pairs at 5.29 Å and in all at 5.45 Å. The spins form alternating (011) layers, 4.3 Å apart.", "This is the lowest state found from 11 collinear starts. The list's distances and energies, per Pt, are from rougher runs with fewer k-points, on the structure relaxed from parallel spins. With the two compared states relaxed and with the full k-points, this state lies 5.4 meV per Pt below parallel spins. The list leaves out further states, from 0.0 up.", "Without a U, the gap in r²SCAN of a compound with moments on an open d shell can be several times too narrow."]}}